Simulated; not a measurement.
{"material": "amorphous Tm₀.₈Ta₀.₂O₁.₇ on 4H-SiC", "family": "amorphous insulators on GaN and silicon carbide", "design": {"channel": "4H-SiC", "host": "Tm", "guest": "Ta", "share": 0.2, "nitrogen": 0}, "what": "one periodic stack of partly crystallised Tm₀.₈Ta₀.₂O₁.₇ and 4H-SiC(0001), with two interfaces", "formula": "Ta7Tm27C120H24O70Si120", "method": "Quenched from the melt with the learned potential PET-MAD, and partly relaxed in r²SCAN (our DFT code) with the channel's inner planes held. The barriers use this stack's line-up, HSE06 edges for the channel, and dielectric-dependent PBE0 edges for the vibrating glass. The channel is two mirrored halves, whose backs are capped with hydrogen and face each other across a gap.", "check_against_measurements": {"summary": "Barriers for holes were compared with 18 photoemission values from three groups, mostly of simple oxides on GaN. A change of insulator within one group's values was 0.63 eV off, against 1.03 eV for predicting no change, but among the metal oxides alone it was hardly better than predicting no change. Barriers for electrons failed the same check (1.6 eV off, no better than no change), and oxynitrides, the interface's own dipole and the other properties are unchecked.", "properties": {"barrier for holes": {"bar": "missed, with an error in a change of 0.63 eV, where 0.5 was allowed and predicting no change gives 1.03", "least_change_taken_as_resolved": "0.65 eV"}}, "failed": {"barrier for electrons": "an error in a change of 1.63 eV, against a bar of 0.50 and 1.60 for predicting no change"}}, "known_limit": "Against 12 measured cases on GaN and SiC, ten of this method's conduction edges were within about 0.8 eV, as often high as low. MgO's was about 3 eV too low, and that of an oxide of Al and Ti 1.5 eV too high. So a change in the barrier for electrons between insulators was no better than predicting none. Where our DFT code holds a lanthanide's 4f shell in the core, it uses pslibrary's PAW files with an added f projector. That projector was set by agreement with VASP, so a repeat in VASP isn't wholly independent.", "caveats": ["The learned potential treated Tm as Lu. DFT has Tm with its 4f shell in the core, so the edges leave out any 4f levels.", "By our own rule, a cell is partly crystallised if its cations' strongest Bragg peak is over half a perfect crystal's. Glassy ones have 0.15 to 0.4 of it, and some lie between.", "The hybrid's gaps of these glasses can miss those of real films by about 2 eV either way. Silica's is 9.9 eV against a measured 8.9 (Afanas'ev and Stesmans, 2000), and MgO's barriers on GaN are 2.3 eV for holes and 0.1 for electrons, against a measured 1.2 and 2.8 (Supardan and colleagues, 2019)."], "quench_ps": 13.8, "partly_crystallised": true, "strongest_bragg_peak_of_the_cations": 0.503, "barriers_ev": {"electrons": 0.071, "holes": 2.643}, "r2scan_gap_at_one_k_point_ev": 2.0, "largest_force_left_ev_angstrom": 0.138, "structure_from_learned_potential": {"lattice_angstrom": [[9.228, 5.328, 0.0], [-9.228, 5.328, 0.0], [0.0, 0.0, 44.16]], "sites_fractional": [["Si", 0.9986, 0.4991, 0.621], ["Si", 0.166, 0.8354, 0.6206], ["Si", 0.9984, 1.0, 0.62], ["Si", 0.1657, 0.3307, 0.6209], ["Si", 0.3287, 0.6624, 0.6213], ["Si", 0.3363, 0.1697, 0.6215], ["Si", 0.5005, 0.5037, 0.619], ["Si", 0.6709, 0.8362, 0.6191], ["Si", 0.5004, 0.0023, 0.6228], ["Si", 0.6674, 0.334, 0.6214], ["Si", 0.8308, 0.6664, 0.6199], ["Si", 0.8316, 0.1632, 0.62], ["C", 0.1654, 0.6671, 0.6068], ["C", 0.3349, 0.0016, 0.6072], ["C", 0.1678, 0.1654, 0.6069], ["C", 0.3311, 0.4991, 0.6059], ["C", 0.4987, 0.8333, 0.6082], ["C", 0.5016, 0.3354, 0.6066], ["C", 0.6667, 0.669, 0.6051], ["C", 0.8343, 0.0011, 0.6049], ["C", 0.6657, 0.1663, 0.607], ["C", 0.8326, 0.4989, 0.6064], ["C", 0.9996, 0.8341, 0.6062], ["C", 0.9983, 0.3319, 0.6068], ["Si", 0.1664, 0.6666, 0.5638], ["Si", 0.3338, 0.0004, 0.5641], ["Si", 0.1671, 0.1664, 0.5639], ["Si", 0.3326, 0.4999, 0.5635], ["Si", 0.4993, 0.8334, 0.5643], ["Si", 0.5003, 0.3335, 0.5637], ["Si", 0.6667, 0.6671, 0.563], ["Si", 0.8336, 0.0003, 0.5629], ["Si", 0.6662, 0.1665, 0.5639], ["Si", 0.833, 0.4994, 0.5637], ["Si", 0.0001, 0.8336, 0.5635], ["Si", 0.9995, 0.3331, 0.5638], ["C", 0.1667, 0.5, 0.5494], ["C", 0.3333, 0.8333, 0.5494], ["C", 0.1667, 1.0, 0.5494], ["C", 0.3333, 0.3333, 0.5494], ["C", 0.5, 0.6667, 0.5494], ["C", 0.5, 0.1667, 0.5494], ["C", 0.6667, 0.5, 0.5494], ["C", 0.8333, 0.8333, 0.5494], ["C", 0.6667, 1.0, 0.5494], ["C", 0.8333, 0.3333, 0.5494], ["C", 0.0, 0.6667, 0.5494], ["C", 0.0, 0.1667, 0.5494], ["Si", 0.1667, 0.5, 0.5065], ["Si", 0.3333, 0.8333, 0.5065], ["Si", 0.1667, 1.0, 0.5065], ["Si", 0.3333, 0.3333, 0.5065], ["Si", 0.5, 0.6667, 0.5065], ["Si", 0.5, 0.1667, 0.5065], ["Si", 0.6667, 0.5, 0.5065], ["Si", 0.8333, 0.8333, 0.5065], ["Si", 0.6667, 1.0, 0.5065], ["Si", 0.8333, 0.3333, 0.5065], ["Si", 0.0, 0.6667, 0.5065], ["Si", 0.0, 0.1667, 0.5065], ["C", 0.1667, 0.6667, 0.4923], ["C", 0.3333, 0.0, 0.4923], ["C", 0.1667, 0.1667, 0.4923], ["C", 0.3333, 0.5, 0.4923], ["C", 0.5, 0.8333, 0.4923], ["C", 0.5, 0.3333, 0.4923], ["C", 0.6667, 0.6667, 0.4923], ["C", 0.8333, 0.0, 0.4923], ["C", 0.6667, 0.1667, 0.4923], ["C", 0.8333, 0.5, 0.4923], ["C", 0.0, 0.8333, 0.4923], ["C", 0.0, 0.3333, 0.4923], ["Si", 0.1667, 0.6667, 0.4495], ["Si", 0.3333, 0.0, 0.4495], ["Si", 0.1667, 0.1667, 0.4495], ["Si", 0.3333, 0.5, 0.4495], ["Si", 0.5, 0.8333, 0.4495], ["Si", 0.5, 0.3333, 0.4495], ["Si", 0.6667, 0.6667, 0.4495], ["Si", 0.8333, 0.0, 0.4495], ["Si", 0.6667, 0.1667, 0.4495], ["Si", 0.8333, 0.5, 0.4495], ["Si", 0.0, 0.8333, 0.4495], ["Si", 0.0, 0.3333, 0.4495], ["C", 1.0, 0.5, 0.4354], ["C", 0.1667, 0.8333, 0.4354], ["C", 0.0, 0.0, 0.4354], ["C", 0.1667, 0.3333, 0.4354], ["C", 0.3333, 0.6667, 0.4354], ["C", 0.3333, 0.1667, 0.4354], ["C", 0.5, 0.5, 0.4354], ["C", 0.6667, 0.8333, 0.4354], ["C", 0.5, 1.0, 0.4354], ["C", 0.6667, 0.3333, 0.4354], ["C", 0.8333, 0.6667, 0.4354], ["C", 0.8333, 0.1667, 0.4354], ["Si", 1.0, 0.5, 0.3925], ["Si", 0.1667, 0.8333, 0.3925], ["Si", 0.0, 0.0, 0.3925], ["Si", 0.1667, 0.3333, 0.3925], ["Si", 0.3333, 0.6667, 0.3925], ["Si", 0.3333, 0.1667, 0.3925], ["Si", 0.5, 0.5, 0.3925], ["Si", 0.6667, 0.8333, 0.3925], ["Si", 0.5, 1.0, 0.3925], ["Si", 0.6667, 0.3333, 0.3925], ["Si", 0.8333, 0.6667, 0.3925], ["Si", 0.8333, 0.1667, 0.3925], ["C", 0.1667, 0.6667, 0.3782], ["C", 0.3333, 0.0, 0.3782], ["C", 0.1667, 0.1667, 0.3782], ["C", 0.3333, 0.5, 0.3782], ["C", 0.5, 0.8333, 0.3782], ["C", 0.5, 0.3333, 0.3782], ["C", 0.6667, 0.6667, 0.3782], ["C", 0.8333, 0.0, 0.3782], ["C", 0.6667, 0.1667, 0.3782], ["C", 0.8333, 0.5, 0.3782], ["C", 0.0, 0.8333, 0.3782], ["C", 0.0, 0.3333, 0.3782], ["H", 0.1667, 0.6667, 0.354], ["H", 0.3333, 0.0, 0.354], ["H", 0.1667, 0.1667, 0.354], ["H", 0.3333, 0.5, 0.354], ["H", 0.5, 0.8333, 0.354], ["H", 0.5, 0.3333, 0.354], ["H", 0.6667, 0.6667, 0.354], ["H", 0.8333, 0.0, 0.354], ["H", 0.6667, 0.1667, 0.354], ["H", 0.8333, 0.5, 0.354], ["H", 0.0, 0.8333, 0.354], ["H", 0.0, 0.3333, 0.354], ["Si", 0.9945, 0.5067, 0.0007], ["Si", 0.1692, 0.8416, 0.9988], ["Si", 0.9993, 0.0044, 0.9997], ["Si", 0.1682, 0.3382, 0.9992], ["Si", 0.3274, 0.6688, 0.0015], ["Si", 0.3354, 0.1747, 0.999], ["Si", 0.503, 0.5102, 0.0005], ["Si", 0.6683, 0.8397, 0.9992], ["Si", 0.5001, 0.0009, 0.9988], ["Si", 0.6619, 0.3355, 0.9984], ["Si", 0.8324, 0.6685, 0.999], ["Si", 0.8366, 0.1784, 0.9994], ["C", 0.1631, 0.6728, 0.0145], ["C", 0.3354, 0.0061, 0.0133], ["C", 0.1665, 0.1705, 0.0133], ["C", 0.3322, 0.5037, 0.0146], ["C", 0.4995, 0.8348, 0.0138], ["C", 0.4993, 0.3392, 0.014], ["C", 0.6706, 0.6752, 0.014], ["C", 0.8337, 0.0069, 0.0135], ["C", 0.6653, 0.1696, 0.0131], ["C", 0.8278, 0.5015, 0.0144], ["C", 0.0002, 0.837, 0.0132], ["C", 0.0032, 0.3419, 0.0139], ["Si", 0.1658, 0.6679, 0.0571], ["Si", 0.3338, 0.0012, 0.0565], ["Si", 0.1667, 0.1674, 0.0566], ["Si", 0.3328, 0.5002, 0.0571], ["Si", 0.5003, 0.8337, 0.0568], ["Si", 0.5, 0.3341, 0.0567], ["Si", 0.6677, 0.6684, 0.0568], ["Si", 0.8332, 0.001, 0.0566], ["Si", 0.6662, 0.1672, 0.0564], ["Si", 0.8319, 0.5, 0.0569], ["Si", 0.0001, 0.8337, 0.0565], ["Si", 0.0007, 0.3348, 0.0568], ["C", 0.1667, 0.5, 0.0711], ["C", 0.3333, 0.8333, 0.0711], ["C", 0.1667, 1.0, 0.0711], ["C", 0.3333, 0.3333, 0.0711], ["C", 0.5, 0.6667, 0.0711], ["C", 0.5, 0.1667, 0.0711], ["C", 0.6667, 0.5, 0.0711], ["C", 0.8333, 0.8333, 0.0711], ["C", 0.6667, 1.0, 0.0711], ["C", 0.8333, 0.3333, 0.0711], ["C", 0.0, 0.6667, 0.0711], ["C", 0.0, 0.1667, 0.0711], ["Si", 0.1667, 0.5, 0.114], ["Si", 0.3333, 0.8333, 0.114], ["Si", 0.1667, 1.0, 0.114], ["Si", 0.3333, 0.3333, 0.114], ["Si", 0.5, 0.6667, 0.114], ["Si", 0.5, 0.1667, 0.114], ["Si", 0.6667, 0.5, 0.114], ["Si", 0.8333, 0.8333, 0.114], ["Si", 0.6667, 1.0, 0.114], ["Si", 0.8333, 0.3333, 0.114], ["Si", 0.0, 0.6667, 0.114], ["Si", 0.0, 0.1667, 0.114], ["C", 0.1667, 0.6667, 0.1283], ["C", 0.3333, 0.0, 0.1283], ["C", 0.1667, 0.1667, 0.1283], ["C", 0.3333, 0.5, 0.1283], ["C", 0.5, 0.8333, 0.1283], ["C", 0.5, 0.3333, 0.1283], ["C", 0.6667, 0.6667, 0.1283], ["C", 0.8333, 0.0, 0.1283], ["C", 0.6667, 0.1667, 0.1283], ["C", 0.8333, 0.5, 0.1283], ["C", 0.0, 0.8333, 0.1283], ["C", 0.0, 0.3333, 0.1283], ["Si", 0.1667, 0.6667, 0.1711], ["Si", 0.3333, 0.0, 0.1711], ["Si", 0.1667, 0.1667, 0.1711], ["Si", 0.3333, 0.5, 0.1711], ["Si", 0.5, 0.8333, 0.1711], ["Si", 0.5, 0.3333, 0.1711], ["Si", 0.6667, 0.6667, 0.1711], ["Si", 0.8333, 0.0, 0.1711], ["Si", 0.6667, 0.1667, 0.1711], ["Si", 0.8333, 0.5, 0.1711], ["Si", 0.0, 0.8333, 0.1711], ["Si", 0.0, 0.3333, 0.1711], ["C", 1.0, 0.5, 0.1852], ["C", 0.1667, 0.8333, 0.1852], ["C", 0.0, 0.0, 0.1852], ["C", 0.1667, 0.3333, 0.1852], ["C", 0.3333, 0.6667, 0.1852], ["C", 0.3333, 0.1667, 0.1852], ["C", 0.5, 0.5, 0.1852], ["C", 0.6667, 0.8333, 0.1852], ["C", 0.5, 1.0, 0.1852], ["C", 0.6667, 0.3333, 0.1852], ["C", 0.8333, 0.6667, 0.1852], ["C", 0.8333, 0.1667, 0.1852], ["Si", 1.0, 0.5, 0.2281], ["Si", 0.1667, 0.8333, 0.2281], ["Si", 0.0, 0.0, 0.2281], ["Si", 0.1667, 0.3333, 0.2281], ["Si", 0.3333, 0.6667, 0.2281], ["Si", 0.3333, 0.1667, 0.2281], ["Si", 0.5, 0.5, 0.2281], ["Si", 0.6667, 0.8333, 0.2281], ["Si", 0.5, 1.0, 0.2281], ["Si", 0.6667, 0.3333, 0.2281], ["Si", 0.8333, 0.6667, 0.2281], ["Si", 0.8333, 0.1667, 0.2281], ["C", 0.1667, 0.6667, 0.2423], ["C", 0.3333, 0.0, 0.2423], ["C", 0.1667, 0.1667, 0.2423], ["C", 0.3333, 0.5, 0.2423], ["C", 0.5, 0.8333, 0.2423], ["C", 0.5, 0.3333, 0.2423], ["C", 0.6667, 0.6667, 0.2423], ["C", 0.8333, 0.0, 0.2423], ["C", 0.6667, 0.1667, 0.2423], ["C", 0.8333, 0.5, 0.2423], ["C", 0.0, 0.8333, 0.2423], ["C", 0.0, 0.3333, 0.2423], ["H", 0.1667, 0.6667, 0.2666], ["H", 0.3333, 0.0, 0.2666], ["H", 0.1667, 0.1667, 0.2666], ["H", 0.3333, 0.5, 0.2666], ["H", 0.5, 0.8333, 0.2666], ["H", 0.5, 0.3333, 0.2666], ["H", 0.6667, 0.6667, 0.2666], ["H", 0.8333, 0.0, 0.2666], ["H", 0.6667, 0.1667, 0.2666], ["H", 0.8333, 0.5, 0.2666], ["H", 0.0, 0.8333, 0.2666], ["H", 0.0, 0.3333, 0.2666], ["O", 0.3326, 0.5592, 0.914], ["Tm", 0.6855, 0.1832, 0.6919], ["O", 0.5953, 0.7954, 0.8835], ["O", 0.2273, 0.5228, 0.846], ["Tm", 0.006, 0.1514, 0.7489], ["O", 0.7359, 0.3703, 0.8859], ["O", 0.7592, 0.0865, 0.8299], ["O", 0.9571, 0.9776, 0.7168], ["O", 0.5027, 0.0132, 0.6607], ["O", 0.771, 0.1089, 0.8967], ["O", 0.5449, 0.6734, 0.7644], ["O", 0.0937, 0.2379, 0.8705], ["O", 0.8345, 0.6489, 0.7193], ["O", 0.5388, 0.4998, 0.8981], ["Tm", 0.6157, 0.5722, 0.8046], ["O", 0.7962, 0.6422, 0.7782], ["O", 0.3292, 0.2138, 0.897], ["O", 0.4324, 0.9171, 0.9034], ["Tm", 0.7846, 0.7777, 0.8707], ["O", 0.0496, 0.5967, 0.7734], ["O", 0.479, 0.5143, 0.7133], ["Ta", 0.8606, 0.9866, 0.8096], ["O", 0.5061, 0.5165, 0.6558], ["O", 0.9788, 0.0002, 0.657], ["Ta", 0.4849, 0.1885, 0.7553], ["O", 0.1842, 0.3504, 0.7307], ["O", 0.0051, 0.4779, 0.8991], ["O", 0.984, 0.5141, 0.9635], ["O", 0.1726, 0.8266, 0.72], ["O", 0.8368, 0.6649, 0.9617], ["O", 0.873, 0.3777, 0.8299], ["Tm", 0.799, 0.7903, 0.7467], ["O", 0.2608, 0.4882, 0.7856], ["Tm", 0.3513, 0.0254, 0.9321], ["Ta", 0.3714, 0.4837, 0.7513], ["O", 0.328, 0.0654, 0.7784], ["O", 0.8665, 0.1614, 0.7122], ["Tm", 0.5072, 0.6853, 0.6847], ["O", 0.6709, 0.853, 0.9609], ["Ta", 0.1884, 0.6878, 0.7419], ["O", 0.0031, 0.5031, 0.6583], ["O", 0.7313, 0.5747, 0.8452], ["O", 0.0979, 0.7432, 0.8321], ["Tm", 0.8367, 0.0347, 0.9359], ["Tm", 0.5908, 0.9893, 0.8708], ["O", 0.3774, 0.1865, 0.7198], ["Tm", 0.1462, 0.4581, 0.6889], ["Tm", 0.9193, 0.5735, 0.8613], ["O", 0.1642, 0.8413, 0.6578], ["Tm", 0.5534, 0.8961, 0.7545], ["O", 0.0272, 0.5343, 0.7177], ["O", 0.8185, 0.1408, 0.6574], ["O", 0.1782, 0.3444, 0.9613], ["O", 0.8259, 0.6636, 0.656], ["Tm", 0.544, 0.355, 0.8679], ["O", 0.4392, 0.4418, 0.837], ["O", 0.5025, 0.0354, 0.7244], ["Ta", 0.693, 0.2225, 0.8135], ["O", 0.969, 0.947, 0.8422], ["Tm", 0.2142, 0.333, 0.8246], ["O", 0.34, 0.1849, 0.9616], ["O", 0.8533, 0.1974, 0.9628], ["Tm", 0.9197, 0.2899, 0.8726], ["O", 0.3244, 0.6446, 0.7215], ["O", 0.9835, 0.9442, 0.7806], ["O", 0.4901, 0.9818, 0.9617], ["O", 0.3202, 0.6469, 0.6588], ["O", 0.6999, 0.8007, 0.8224], ["O", 0.6862, 0.8462, 0.6566], ["Tm", 0.1438, 0.9407, 0.8098], ["O", 0.6533, 0.3446, 0.7868], ["O", 0.6559, 0.3359, 0.9616], ["O", 0.1766, 0.8579, 0.961], ["O", 0.2363, 0.1266, 0.8393], ["O", 0.3298, 0.785, 0.774], ["Tm", 0.3239, 0.0014, 0.6895], ["O", 0.9916, 0.0009, 0.9622], ["Tm", 0.4762, 0.7843, 0.934], ["Tm", 0.997, 0.8372, 0.9335], ["O", 0.6044, 0.0973, 0.7787], ["O", 0.5098, 0.53, 0.9644], ["O", 0.3069, 0.6663, 0.9646], ["O", 0.9433, 0.9693, 0.9008], ["O", 0.6698, 0.8653, 0.7124], ["Tm", 0.1362, 0.4937, 0.9371], ["O", 0.1614, 0.327, 0.6572], ["O", 0.3512, 0.1775, 0.6588], ["O", 0.6649, 0.3278, 0.659], ["O", 0.7751, 0.9781, 0.7698], ["Tm", 0.982, 0.673, 0.685], ["O", 0.015, 0.1899, 0.7992], ["O", 0.5537, 0.1591, 0.843], ["O", 0.8814, 0.6774, 0.8989], ["Ta", 0.8424, 0.9976, 0.6862], ["Tm", 0.8318, 0.5032, 0.7518], ["Tm", 0.5147, 0.3656, 0.6879], ["O", 0.1686, 0.9411, 0.8994], ["Tm", 0.1957, 0.6354, 0.8106], ["O", 0.6607, 0.3273, 0.724], ["Tm", 0.3776, 0.3814, 0.9337], ["Tm", 0.4223, 0.5816, 0.872], ["O", 0.4372, 0.3663, 0.7679], ["Tm", 0.8067, 0.4779, 0.9306], ["Ta", 0.1415, 0.0838, 0.8779]]}, "structure_after_r2scan": {"lattice_angstrom": [[9.228, 5.328, 0.0], [-9.228, 5.328, 0.0], [0.0, 0.0, 44.16]], "sites_fractional": [["Si", 0.9992, 0.496, 0.6209], ["Si", 0.1654, 0.8323, 0.6206], ["Si", 0.9989, 0.9974, 0.6196], ["Si", 0.166, 0.3274, 0.6207], ["Si", 0.3287, 0.6593, 0.6215], ["Si", 0.3355, 0.1662, 0.6218], ["Si", 0.5004, 0.5, 0.6192], ["Si", 0.6707, 0.8331, 0.6189], ["Si", 0.5, 0.9989, 0.6227], ["Si", 0.6682, 0.3313, 0.6216], ["Si", 0.8314, 0.6643, 0.62], ["Si", 0.8322, 0.1604, 0.62], ["C", 0.1658, 0.6647, 0.607], ["C", 0.3344, 0.9987, 0.6074], ["C", 0.168, 0.1629, 0.6067], ["C", 0.3315, 0.4965, 0.6061], ["C", 0.4986, 0.8305, 0.6084], ["C", 0.5016, 0.3323, 0.607], ["C", 0.6665, 0.6659, 0.6054], ["C", 0.8342, 0.9983, 0.6049], ["C", 0.6661, 0.1637, 0.6073], ["C", 0.8331, 0.4969, 0.6067], ["C", 0.9997, 0.8318, 0.6061], ["C", 0.9988, 0.3292, 0.6068], ["Si", 0.1665, 0.6662, 0.5639], ["Si", 0.3337, 0.9999, 0.5641], ["Si", 0.1672, 0.1659, 0.5638], ["Si", 0.3327, 0.4994, 0.5636], ["Si", 0.4992, 0.8328, 0.5643], ["Si", 0.5003, 0.333, 0.5639], ["Si", 0.6667, 0.6666, 0.5631], ["Si", 0.8336, 0.9998, 0.5629], ["Si", 0.6663, 0.1662, 0.564], ["Si", 0.8331, 0.499, 0.5638], ["Si", 0.0001, 0.8332, 0.5635], ["Si", 0.9995, 0.3326, 0.5638], ["C", 0.1667, 0.5, 0.5494], ["C", 0.3333, 0.8333, 0.5494], ["C", 0.1667, 1.0, 0.5494], ["C", 0.3333, 0.3333, 0.5494], ["C", 0.5, 0.6667, 0.5494], ["C", 0.5, 0.1667, 0.5494], ["C", 0.6667, 0.5, 0.5494], ["C", 0.8333, 0.8333, 0.5494], ["C", 0.6667, 1.0, 0.5494], ["C", 0.8333, 0.3333, 0.5494], ["C", 0.0, 0.6667, 0.5494], ["C", 0.0, 0.1667, 0.5494], ["Si", 0.1667, 0.5, 0.5065], ["Si", 0.3333, 0.8333, 0.5065], ["Si", 0.1667, 1.0, 0.5065], ["Si", 0.3333, 0.3333, 0.5065], ["Si", 0.5, 0.6667, 0.5065], ["Si", 0.5, 0.1667, 0.5065], ["Si", 0.6667, 0.5, 0.5065], ["Si", 0.8333, 0.8333, 0.5065], ["Si", 0.6667, 1.0, 0.5065], ["Si", 0.8333, 0.3333, 0.5065], ["Si", 0.0, 0.6667, 0.5065], ["Si", 0.0, 0.1667, 0.5065], ["C", 0.1667, 0.6667, 0.4923], ["C", 0.3333, 0.0, 0.4923], ["C", 0.1667, 0.1667, 0.4923], ["C", 0.3333, 0.5, 0.4923], ["C", 0.5, 0.8333, 0.4923], ["C", 0.5, 0.3333, 0.4923], ["C", 0.6667, 0.6667, 0.4923], ["C", 0.8333, 0.0, 0.4923], ["C", 0.6667, 0.1667, 0.4923], ["C", 0.8333, 0.5, 0.4923], ["C", 0.0, 0.8333, 0.4923], ["C", 0.0, 0.3333, 0.4923], ["Si", 0.1667, 0.6667, 0.4495], ["Si", 0.3333, 0.0, 0.4495], ["Si", 0.1667, 0.1667, 0.4495], ["Si", 0.3333, 0.5, 0.4495], ["Si", 0.5, 0.8333, 0.4495], ["Si", 0.5, 0.3333, 0.4495], ["Si", 0.6667, 0.6667, 0.4495], ["Si", 0.8333, 0.0, 0.4495], ["Si", 0.6667, 0.1667, 0.4495], ["Si", 0.8333, 0.5, 0.4495], ["Si", 0.0, 0.8333, 0.4495], ["Si", 0.0, 0.3333, 0.4495], ["C", 1.0, 0.5, 0.4354], ["C", 0.1667, 0.8333, 0.4354], ["C", 0.0, 0.0, 0.4354], ["C", 0.1667, 0.3333, 0.4354], ["C", 0.3333, 0.6667, 0.4354], ["C", 0.3333, 0.1667, 0.4354], ["C", 0.5, 0.5, 0.4354], ["C", 0.6667, 0.8333, 0.4354], ["C", 0.5, 1.0, 0.4354], ["C", 0.6667, 0.3333, 0.4354], ["C", 0.8333, 0.6667, 0.4354], ["C", 0.8333, 0.1667, 0.4354], ["Si", 1.0, 0.5, 0.3925], ["Si", 0.1667, 0.8333, 0.3925], ["Si", 0.0, 0.0, 0.3925], ["Si", 0.1667, 0.3333, 0.3925], ["Si", 0.3333, 0.6667, 0.3925], ["Si", 0.3333, 0.1667, 0.3925], ["Si", 0.5, 0.5, 0.3925], ["Si", 0.6667, 0.8333, 0.3925], ["Si", 0.5, 1.0, 0.3925], ["Si", 0.6667, 0.3333, 0.3925], ["Si", 0.8333, 0.6667, 0.3925], ["Si", 0.8333, 0.1667, 0.3925], ["C", 0.1667, 0.6667, 0.3782], ["C", 0.3333, 0.0, 0.3782], ["C", 0.1667, 0.1667, 0.3782], ["C", 0.3333, 0.5, 0.3782], ["C", 0.5, 0.8333, 0.3782], ["C", 0.5, 0.3333, 0.3782], ["C", 0.6667, 0.6667, 0.3782], ["C", 0.8333, 0.0, 0.3782], ["C", 0.6667, 0.1667, 0.3782], ["C", 0.8333, 0.5, 0.3782], ["C", 0.0, 0.8333, 0.3782], ["C", 0.0, 0.3333, 0.3782], ["H", 0.1667, 0.6667, 0.354], ["H", 0.3333, 0.0, 0.354], ["H", 0.1667, 0.1667, 0.354], ["H", 0.3333, 0.5, 0.354], ["H", 0.5, 0.8333, 0.354], ["H", 0.5, 0.3333, 0.354], ["H", 0.6667, 0.6667, 0.354], ["H", 0.8333, 0.0, 0.354], ["H", 0.6667, 0.1667, 0.354], ["H", 0.8333, 0.5, 0.354], ["H", 0.0, 0.8333, 0.354], ["H", 0.0, 0.3333, 0.354], ["Si", 0.9947, 0.5042, 0.0009], ["Si", 0.1701, 0.8392, 0.9995], ["Si", 0.9997, 0.0013, 0.0], ["Si", 0.1685, 0.3343, 0.9997], ["Si", 0.3271, 0.6658, 0.0016], ["Si", 0.3352, 0.1714, 0.9996], ["Si", 0.5022, 0.5073, 0.0005], ["Si", 0.6691, 0.8376, 0.9994], ["Si", 0.5004, 0.998, 0.9994], ["Si", 0.6606, 0.3321, 0.999], ["Si", 0.8316, 0.6649, 0.9994], ["Si", 0.8366, 0.1758, 0.9995], ["C", 0.1634, 0.6703, 0.0146], ["C", 0.336, 0.0041, 0.0137], ["C", 0.1663, 0.1674, 0.0137], ["C", 0.3321, 0.5012, 0.0146], ["C", 0.4995, 0.8318, 0.0139], ["C", 0.4988, 0.3372, 0.0143], ["C", 0.67, 0.6724, 0.0139], ["C", 0.8341, 0.0049, 0.0135], ["C", 0.6657, 0.1673, 0.0133], ["C", 0.8278, 0.4985, 0.0146], ["C", 0.0, 0.8341, 0.0134], ["C", 0.0034, 0.3395, 0.0139], ["Si", 0.1657, 0.6674, 0.0572], ["Si", 0.3339, 0.0009, 0.0567], ["Si", 0.1667, 0.1668, 0.0568], ["Si", 0.3328, 0.4997, 0.0571], ["Si", 0.5002, 0.8329, 0.0569], ["Si", 0.4999, 0.3339, 0.0568], ["Si", 0.6675, 0.6679, 0.0568], ["Si", 0.8332, 0.0007, 0.0566], ["Si", 0.6663, 0.1667, 0.0564], ["Si", 0.8318, 0.4994, 0.057], ["Si", 0.9999, 0.8331, 0.0566], ["Si", 0.0008, 0.3345, 0.0568], ["C", 0.1667, 0.5, 0.0711], ["C", 0.3333, 0.8333, 0.0711], ["C", 0.1667, 1.0, 0.0711], ["C", 0.3333, 0.3333, 0.0711], ["C", 0.5, 0.6667, 0.0711], ["C", 0.5, 0.1667, 0.0711], ["C", 0.6667, 0.5, 0.0711], ["C", 0.8333, 0.8333, 0.0711], ["C", 0.6667, 1.0, 0.0711], ["C", 0.8333, 0.3333, 0.0711], ["C", 0.0, 0.6667, 0.0711], ["C", 0.0, 0.1667, 0.0711], ["Si", 0.1667, 0.5, 0.114], ["Si", 0.3333, 0.8333, 0.114], ["Si", 0.1667, 1.0, 0.114], ["Si", 0.3333, 0.3333, 0.114], ["Si", 0.5, 0.6667, 0.114], ["Si", 0.5, 0.1667, 0.114], ["Si", 0.6667, 0.5, 0.114], ["Si", 0.8333, 0.8333, 0.114], ["Si", 0.6667, 1.0, 0.114], ["Si", 0.8333, 0.3333, 0.114], ["Si", 0.0, 0.6667, 0.114], ["Si", 0.0, 0.1667, 0.114], ["C", 0.1667, 0.6667, 0.1283], ["C", 0.3333, 0.0, 0.1283], ["C", 0.1667, 0.1667, 0.1283], ["C", 0.3333, 0.5, 0.1283], ["C", 0.5, 0.8333, 0.1283], ["C", 0.5, 0.3333, 0.1283], ["C", 0.6667, 0.6667, 0.1283], ["C", 0.8333, 0.0, 0.1283], ["C", 0.6667, 0.1667, 0.1283], ["C", 0.8333, 0.5, 0.1283], ["C", 0.0, 0.8333, 0.1283], ["C", 0.0, 0.3333, 0.1283], ["Si", 0.1667, 0.6667, 0.1711], ["Si", 0.3333, 0.0, 0.1711], ["Si", 0.1667, 0.1667, 0.1711], ["Si", 0.3333, 0.5, 0.1711], ["Si", 0.5, 0.8333, 0.1711], ["Si", 0.5, 0.3333, 0.1711], ["Si", 0.6667, 0.6667, 0.1711], ["Si", 0.8333, 0.0, 0.1711], ["Si", 0.6667, 0.1667, 0.1711], ["Si", 0.8333, 0.5, 0.1711], ["Si", 0.0, 0.8333, 0.1711], ["Si", 0.0, 0.3333, 0.1711], ["C", 1.0, 0.5, 0.1852], ["C", 0.1667, 0.8333, 0.1852], ["C", 0.0, 0.0, 0.1852], ["C", 0.1667, 0.3333, 0.1852], ["C", 0.3333, 0.6667, 0.1852], ["C", 0.3333, 0.1667, 0.1852], ["C", 0.5, 0.5, 0.1852], ["C", 0.6667, 0.8333, 0.1852], ["C", 0.5, 1.0, 0.1852], ["C", 0.6667, 0.3333, 0.1852], ["C", 0.8333, 0.6667, 0.1852], ["C", 0.8333, 0.1667, 0.1852], ["Si", 1.0, 0.5, 0.2281], ["Si", 0.1667, 0.8333, 0.2281], ["Si", 0.0, 0.0, 0.2281], ["Si", 0.1667, 0.3333, 0.2281], ["Si", 0.3333, 0.6667, 0.2281], ["Si", 0.3333, 0.1667, 0.2281], ["Si", 0.5, 0.5, 0.2281], ["Si", 0.6667, 0.8333, 0.2281], ["Si", 0.5, 1.0, 0.2281], ["Si", 0.6667, 0.3333, 0.2281], ["Si", 0.8333, 0.6667, 0.2281], ["Si", 0.8333, 0.1667, 0.2281], ["C", 0.1667, 0.6667, 0.2423], ["C", 0.3333, 0.0, 0.2423], ["C", 0.1667, 0.1667, 0.2423], ["C", 0.3333, 0.5, 0.2423], ["C", 0.5, 0.8333, 0.2423], ["C", 0.5, 0.3333, 0.2423], ["C", 0.6667, 0.6667, 0.2423], ["C", 0.8333, 0.0, 0.2423], ["C", 0.6667, 0.1667, 0.2423], ["C", 0.8333, 0.5, 0.2423], ["C", 0.0, 0.8333, 0.2423], ["C", 0.0, 0.3333, 0.2423], ["H", 0.1667, 0.6667, 0.2666], ["H", 0.3333, 0.0, 0.2666], ["H", 0.1667, 0.1667, 0.2666], ["H", 0.3333, 0.5, 0.2666], ["H", 0.5, 0.8333, 0.2666], ["H", 0.5, 0.3333, 0.2666], ["H", 0.6667, 0.6667, 0.2666], ["H", 0.8333, 0.0, 0.2666], ["H", 0.6667, 0.1667, 0.2666], ["H", 0.8333, 0.5, 0.2666], ["H", 0.0, 0.8333, 0.2666], ["H", 0.0, 0.3333, 0.2666], ["O", 0.3308, 0.551, 0.9139], ["Tm", 0.6845, 0.1711, 0.6912], ["O", 0.5989, 0.7876, 0.8844], ["O", 0.204, 0.4766, 0.8464], ["Tm", 0.0098, 0.1375, 0.748], ["O", 0.7303, 0.3639, 0.8874], ["O", 0.7735, 0.0779, 0.8291], ["O", 0.9567, 0.9633, 0.7163], ["O", 0.502, 0.0073, 0.6608], ["O", 0.8026, 0.115, 0.8945], ["O", 0.5454, 0.6617, 0.7656], ["O", 0.1218, 0.2242, 0.8718], ["O", 0.8302, 0.6315, 0.7186], ["O", 0.5292, 0.4844, 0.8973], ["Tm", 0.6199, 0.5614, 0.8048], ["O", 0.7975, 0.6279, 0.7776], ["O", 0.3387, 0.19, 0.8982], ["O", 0.454, 0.9242, 0.9044], ["Tm", 0.7868, 0.7661, 0.8712], ["O", 0.0434, 0.5775, 0.7729], ["O", 0.4863, 0.5085, 0.7142], ["Ta", 0.8651, 0.9693, 0.8089], ["O", 0.5057, 0.5095, 0.6562], ["O", 0.9817, 0.9971, 0.6569], ["Ta", 0.4891, 0.1709, 0.7547], ["O", 0.1882, 0.3406, 0.7305], ["O", 0.0066, 0.4619, 0.8984], ["O", 0.9845, 0.5104, 0.9636], ["O", 0.1714, 0.8164, 0.7205], ["O", 0.8351, 0.6572, 0.9622], ["O", 0.886, 0.3717, 0.8287], ["Tm", 0.7975, 0.7748, 0.7458], ["O", 0.2631, 0.4705, 0.7864], ["Tm", 0.3578, 0.0217, 0.9327], ["Ta", 0.3742, 0.4712, 0.7515], ["O", 0.3331, 0.0526, 0.7785], ["O", 0.8684, 0.1503, 0.7124], ["Tm", 0.5087, 0.6776, 0.6846], ["O", 0.675, 0.852, 0.961], ["Ta", 0.188, 0.6773, 0.7422], ["O", 0.0046, 0.497, 0.6583], ["O", 0.7339, 0.5642, 0.8457], ["O", 0.1019, 0.7236, 0.8333], ["Tm", 0.8462, 0.0341, 0.9359], ["Tm", 0.612, 0.9938, 0.8718], ["O", 0.3783, 0.1754, 0.7201], ["Tm", 0.1484, 0.4522, 0.6882], ["Tm", 0.9161, 0.557, 0.863], ["O", 0.1625, 0.8352, 0.658], ["Tm", 0.5513, 0.878, 0.7549], ["O", 0.0285, 0.524, 0.7177], ["O", 0.8207, 0.1359, 0.6576], ["O", 0.1784, 0.3366, 0.9617], ["O", 0.8287, 0.6634, 0.6562], ["Tm", 0.5403, 0.3368, 0.8681], ["O", 0.4439, 0.4315, 0.8373], ["O", 0.5006, 0.0205, 0.7248], ["Ta", 0.7049, 0.2119, 0.8126], ["O", 0.9757, 0.9318, 0.8421], ["Tm", 0.2268, 0.3071, 0.8229], ["O", 0.3393, 0.1786, 0.9622], ["O", 0.8537, 0.1932, 0.9627], ["Tm", 0.962, 0.29, 0.8686], ["O", 0.3279, 0.6382, 0.7224], ["O", 0.9857, 0.9255, 0.7802], ["O", 0.4911, 0.9757, 0.9625], ["O", 0.3209, 0.6423, 0.6592], ["O", 0.7026, 0.7886, 0.8233], ["O", 0.6855, 0.8418, 0.6567], ["Tm", 0.1461, 0.9161, 0.8088], ["O", 0.6557, 0.3278, 0.786], ["O", 0.6504, 0.3287, 0.9622], ["O", 0.1797, 0.8545, 0.9618], ["O", 0.2478, 0.1014, 0.8389], ["O", 0.3216, 0.7663, 0.7763], ["Tm", 0.3219, 0.9917, 0.6893], ["O", 0.9936, 0.9954, 0.9626], ["Tm", 0.4795, 0.7773, 0.9345], ["Tm", 0.9989, 0.8275, 0.9348], ["O", 0.6101, 0.0817, 0.7785], ["O", 0.5053, 0.5234, 0.9641], ["O", 0.3065, 0.6601, 0.9646], ["O", 0.9532, 0.958, 0.9009], ["O", 0.6709, 0.8547, 0.713], ["Tm", 0.1352, 0.4843, 0.9378], ["O", 0.1628, 0.3205, 0.6571], ["O", 0.3497, 0.1704, 0.6591], ["O", 0.6666, 0.3225, 0.6593], ["O", 0.7764, 0.9604, 0.7699], ["Tm", 0.9822, 0.6635, 0.6845], ["O", 0.0222, 0.1734, 0.7985], ["O", 0.5697, 0.1521, 0.8427], ["O", 0.8817, 0.6657, 0.9], ["Ta", 0.8439, 0.9886, 0.6856], ["Tm", 0.83, 0.4871, 0.7508], ["Tm", 0.5128, 0.3554, 0.6877], ["O", 0.1729, 0.9182, 0.9002], ["Tm", 0.1747, 0.5955, 0.8106], ["O", 0.659, 0.3119, 0.7235], ["Tm", 0.3753, 0.3693, 0.934], ["Tm", 0.4195, 0.5699, 0.8719], ["O", 0.4369, 0.3548, 0.7695], ["Tm", 0.8041, 0.4661, 0.9315], ["Ta", 0.15, 0.0591, 0.8775]]}, "definitions": "The barrier for holes is the channel's valence edge less the insulator's, and that for electrons is the insulator's conduction edge less the channel's. By our own rule, the glass's valence edge passes over one filled level for every 20 anions, which in oxides usually puts it 0.2 to 0.7 eV under the highest, and with nitrogen can put it further. Its conduction edge passes over up to as many empty levels that are spread over fewer than ten atoms.", "run_times": ["r²SCAN and HSE06 on the channel's crystal in our DFT code (8 atoms): 8 s on 16 vCPUs (Intel Xeon).", "melt, quench and vibrations of the glass with PET-MAD, 6 runs (97 atoms): 732 to 1,465 s each on 4 vCPUs (AMD EPYC, Intel Xeon).", "r²SCAN relaxation of the glass in our DFT code, 6 runs (97 atoms): 130 to 481 s each on 16 vCPUs (AMD EPYC, Intel Xeon).", "levels of the glass in our DFT code, once with HSE06 and twice with dielectric-dependent PBE0, 6 runs (97 atoms): 181 to 296 s each on 16 vCPUs (AMD EPYC).", "melt and quench of the insulator on the channel with PET-MAD, 10 runs (272 atoms): 606 to 1,728 s each on 16 vCPUs (AMD EPYC, Intel Xeon).", "r²SCAN relaxation of the stack in our DFT code, 10 runs (368 atoms): 291 to 757 s each on 16 vCPUs (Intel Xeon)."]}